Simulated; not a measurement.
{"formula": "Nd3Se4", "space_group": "I-43d", "property": "orbital make-up of the electronic states", "method": {"name": "r²SCAN+rVV10, with Löwdin's projections of the states", "program": "our DFT code", "known_error": "In our tests on 61 crystals, our DFT code and VASP agreed within 0.05 eV on a centre and 1 point on a share nine times in ten, but another choice of orbitals often changes a share by 10 to 60% of itself, and typically moves a centre by 0.1 eV, or by 0.3 for an early metal's d and 0.7 for a metal's p."}, "notes": ["Our DFT code projects the states on free atoms' orbitals, made orthogonal by Löwdin's method, and our own script averages over energy, so counts and shares are approximate.", "A shell's centre is the mean energy of the middle 80% of its filled states, over all its element's atoms, and its marks are the means around their 10% and 90% points. Its count includes its share of the bonds, so a formally empty shell has one too.", "Energies are from the Fermi level, and states are counted down to −17 eV. A shell may have gaps between its marks, so its centre is a mean and needn't be a level. Weight in a distant band can pull a mark far out, and the centre too.", "Densities of states are of both spins, and are converged to about 5%, except beside narrow peaks and in dips. Those at the Fermi level are averaged over about 0.1 eV, so beside a steep edge they take in its tail.", "The rest of the states lies in shells that aren't named, such as most elements' outer s, or in no orbital, as between the atoms. Most metals' empty p shells aren't projected on, so their neighbours' counts and shares take in part of that weight.", "The d shell of Nd is wide enough to take in part of the neighbours' states, so its weight in the filled states and at the Fermi level can be too high.", "These states are calculated without spin–orbit coupling, which would split Se 4p.", "The remaining notes are on the crystal's structure and ground state.", "Nd is calculated as trivalent, with its 4f electrons held in the core, so their moment and levels are left out. Its PAW file is pslibrary's, regenerated with an added f projector that was set by agreement with VASP."], "values": {"filled_shells": {"Nd 5d": {"electrons_per_atom": 2.0, "centre_eV": null, "lower_mark_eV": null, "upper_mark_eV": -0.8}, "Se 4p": {"electrons_per_atom": 4.6, "centre_eV": -4.55, "lower_mark_eV": -6.1, "upper_mark_eV": -3.0}}, "states_at_the_fermi_level_per_eV_per_atom": 0.7, "mean_states_per_eV_per_atom_in_ranges_from_the_fermi_level": {"−1.5 to 0 eV": 0.096, "−0.3 to 0 eV": 0.41, "0 to 0.3 eV": 1.0, "0 to 1.5 eV": 0.78}, "shares_at_the_fermi_level_percent": {"Nd 5d": 82, "Se 4p": 10, "the rest": 9}, "states_at_the_fermi_level_per_eV_per_atom_of_its_element": {"Nd 5d": 1.33, "Se 4p": 0.12}}, "structure": {"cell": {"a": 8.892}, "sites": [["Nd", "12a", 0.375, 0, 0.25], ["Se", "16c", 0.0743, 0.0743, 0.0743]], "relaxed_in": "r²SCAN+rVV10", "starting_structure": "a calculated one from the Materials Project"}, "ground_state": {"method": "r²SCAN+rVV10", "program": "our DFT code", "energy_above_hull_meV_per_atom": 29, "magnetic_order_without_4f_moments": "none"}, "notes_on_the_results": {"notes": ["Part of Nd 5d lies far down, among the s bands, which pull its lower mark down to −11.5 eV, and can pull its centre too, which comes out at −4.67 eV, so neither is given as a value.", "Within 1.5 eV of the Fermi level the density of states, per eV and atom and averaged over about 0.1 eV, is highest (1.38) at the upper end of that range. Unaveraged, it is under 0.002, as in a gap or a very light band, from about −2.53 to −0.63 eV.", "The remaining notes are on the crystal's structure and ground state.", "An estimate puts this formula's other structure higher. It rests on a stored DFT result in VASP's r²SCAN, shifted by a fit to the scale of our DFT code's r²SCAN+rVV10. Only the shift depends on a structure that a learned potential relaxed."]}, "run_times": {"this_property": ["Our DFT code, r²SCAN+rVV10 single point with density of states (14 atoms, 6×6×6 k-mesh, 11×11×11 k-mesh for the density of states): 53 s on 16 vCPUs (AMD EPYC)."]}}